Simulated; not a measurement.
{"formula": "Hf4SiTe5", "space_group": "C2/m", "property": "Bader charges", "method": {"name": "r²SCAN+rVV10, with Bader's analysis of the density", "program": "our DFT code", "known_error": "In our tests on over 100 crystals, our DFT code's and VASP's mean charges of an element differed by 0.01 e in the median, and by about 0.3 e at most, in perchlorates, where our DFT code's match a calculation with all the electrons."}, "notes": ["Sites are numbered by element in the order of the structure's list, and are given only where an element's atoms differ by 0.05 e or more.", "A Bader charge is not an oxidation state: in a salt it's usually smaller, and in an alloy it also counts how the atoms share the space.", "Our own script averages the atoms' charges, and gives any maximum of the density on a bond between two like atoms of a non-metal or metalloid to those atoms.", "Electrons between the atoms, as in an electride, count as an atom's unless the density has a maximum there.", "The values leave out spin–orbit coupling."], "structure": {"cell": {"a": 17.376, "b": 3.884, "c": 8.018, "beta": 102.21}, "sites": [["Hf", "4i", 0.1537, 0, 0.0738], ["Hf", "4i", 0.5003, 0, 0.2243], ["Si", "2a", 0, 0, 0], ["Te", "2c", 0, 0, 0.5], ["Te", "4i", 0.3295, 0, 0.1838], ["Te", "4i", 0.3332, 0, 0.6612]], "relaxed_in": "r²SCAN+rVV10", "starting_structure": "a calculated one from the Alexandria database"}, "values": {"mean_charges_e": {"Hf": 1.68, "Si": -1.94, "Te": -0.96}, "charges_of_unlike_sites_e": {"Te1": -0.99, "Te2": -1.01, "Te3": -0.89}, "mean_basin_volumes_Å3": {"Hf": 14.9, "Si": 25.3, "Te": 35.9}}, "ground_state": {"method": "r²SCAN+rVV10", "program": "our DFT code", "energy_above_hull_meV_per_atom": 74, "magnetic_order": "none"}, "run_times": {"this_property": ["Our DFT code, r²SCAN+rVV10 single point with Bader charges (10 atoms, 405 k-points): 30 s on 16 vCPUs (Intel Xeon)."]}}